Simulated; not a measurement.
{"compound": "Rh(C8H12)(C7H7O)", "formula": "C15H19ORh", "g_per_mol": 318.2, "ligands_with_charges_guessed_from_their_bond_lengths": {"C8H12": "CC1=C(C)C(C)=C1C, bound by 4 C in the start", "C7H7O": "CC([O-])=C1C=CC=C1, bound by 5 C in the start"}, "crystal": "This packing is hypothetical. The start is the measured structure of Co(C8H12)(C7H7O) (at 110 K, Mutseneck et al., 2004, doi:10.1021/om0495832; COD 4061164), with its Co replaced by Rh. A real crystal of the compound, if there is one, may pack or join in another way, which would probably make it less volatile. As it's used here, it's in P-1 and is made of molecules, with 2 C15H19ORh in a primitive cell.", "method": "Plane-wave PAW DFT in VASP 6.6.1, at 520 eV, without spin–orbit coupling. rev-vdW-DF2 relaxed the crystal, with its cell and in its starting symmetry unless a mode at Γ proved clearly unstable, and the free molecule. r²SCAN-D4, r²SCAN+rVV10 and, in all but the dearest crystals, PBE0-D4 are single points on those structures. The compound is taken to stay this crystal and to evaporate whole: melting, other crystal forms, the loss of a ligand and decomposition weren't calculated, so a value doesn't show that it can be sublimed. Each molecule is in a cube that keeps it over 9 Å from its images, with a dipole correction. The crystal's k-mesh is 2×2×2 for its energies, in a primitive cell of 7.8×8.4×11.6 Å. PBE0's exact exchange is cut off at 7 Å in both phases. No larger or smaller molecule was tried in the vapour. Its vibrations weren't calculated, so it has no vapour pressure, and the crystal's stability is untested.", "known_errors": ["In a check against measurements, rev-vdW-DF2 met our marks for enthalpies and temperatures, but missed our mark for changes between like compounds. They're mostly halides, carbonyls, cyclopentadienyls and β-diketonates, with no amide or alkoxide. Some vibrations, single points and gases' shapes were redone after its first scores.", "On 69 measured crystals the enthalpy's mean error was 13% in rev-vdW-DF2, 13% in r²SCAN-D4, 19% in r²SCAN+rVV10 and 11% in PBE0-D4, with biases of +8%, +3%, +17% and +3%. Part of that is the measurements', as two of one compound differ by 13% on average, in the 39 that have several. In rev-vdW-DF2 the change between 92 like pairs was off by 14 kJ/mol (81% of its mean size), with the right sign in 40 of the 53 changes of 10 kJ/mol or more.", "On 29, the kelvins at which a measured pressure is reached were off by 8%, 12%, 8% and 12%, in that order of methods, and the pressures by a mean 1.0, 1.6, 1.0 and 1.7 powers of ten. For the 16 metal-organics, hypothetical packings included, log10 of the calculated pressure over the measured one averaged +1.2, +1.9, +0.1 and +2.4, and 9 M(acac)3's entropies of sublimation were 12 to 20% too high, which r²SCAN+rVV10's high enthalpies offset.", "Hypothetical packings were off by 24% in 25 enthalpies and 15% in 6 temperatures, in rev-vdW-DF2. The worst temperature, ZrBr4's, was off by -44%.", "A second DFT program, our DFT code, repeated 44 early crystals' static energies on the same structures. It differed by a mean 1.5% in r²SCAN+rVV10, but was always lower in rev-vdW-DF2: by 4 to 7% for compounds with carbon, and by up to 18% for halides.", "In small crystals, 680 eV (six tested) or finer grids (five) moved the static energies by 0.6% at most. Another 3 Å on the least vacuum and the mesh's least repeat (eleven) moved them by up to 0.3%, or 2% in SbI3. A larger cell for the vibrations moved six crystals' entropies by up to 1.6%, and their lowest optical modes by up to 7%, but in 39 whose first cell had forces of over 0.04 eV/Å it moved the entropy by up to 6%, and in 17 of those a low mode by 10 to 58%. ", "For a random 30 early molecules of over 35 atoms, a longer search of the gas's shapes, from another seed, gained at most 0.6 kJ/mol (0.3% of the static energy). "], "spin": {"net_unpaired_electrons": "0", "about": "No other spin of the crystal's own molecule was calculated."}, "sublimation": [{"change": "Rh(C8H12)(C7H7O), crystal → Rh(C8H12)(C7H7O), gas", "static_energy_kJ_per_mol": {"rev-vdW-DF2": 110.4, "r²SCAN-D4": 103.7, "r²SCAN+rVV10": 116.7, "PBE0-D4": 100.7, "range": "16.0 kJ/mol, 15% of their mean size"}, "enthalpy_at_298_K_kJ_per_mol_guessed_as_2RT_less": {"rev-vdW-DF2": 105.4, "r²SCAN-D4": 98.8, "r²SCAN+rVV10": 111.7, "PBE0-D4": 95.7, "range": "16.0 kJ/mol, 16% of their mean size"}}], "parts_of_the_first_static_energy_kJ_per_mol": {"parting_the_rigid_molecules_in_rev-vdW-DF2": 115.4, "their_relaxing_in_the_gas_in_rev-vdW-DF2": -5.0, "the_D4_term_of_r²SCAN-D4": 62.6, "the_D4_term_of_PBE0-D4": 101.6}, "in_rev-vdW-DF2": {"mean_bonds_Å": {"relaxed_crystal": {"Rh–C": 2.183}, "gas": {"Rh–C": 2.184}}, "crystal": {"density_g_per_cm3": 1.572, "short_contacts_between_molecules_Å": {"C···H": 2.63, "O···H": 2.41, "H···H": 2.3, "Rh···O": 4.31}, "space_group": "P-1", "hall_symbol": "-P 1", "cell_Å_and_degrees": [7.824, 8.407, 11.555, 92.526, 105.649, 111.457], "fractional_sites": "Rh 0.3154 0.6843 0.2811; O 0.8997 0.7353 0.0172; C 0.9703 0.7897 0.1285; C 0.0067 0.9721 0.1795; C 0.6062 0.0784 0.2999; C 0.4568 0.7505 0.0451; C 0.7136 0.7919 0.4989; C 0.5519 0.4617 0.2458; C 0.1136 0.5708 0.3919; C 0.0697 0.4431 0.2898; C 0.0831 0.7163 0.3464; C 0.0118 0.5082 0.1810; C 0.0178 0.6783 0.2146; C 0.5712 0.8915 0.2850; C 0.5098 0.7562 0.1792; C 0.6160 0.7738 0.3667; C 0.5540 0.6389 0.2615; H 0.9050 0.9671 0.2309; H 0.9883 0.0482 0.1057; H 0.1539 0.0368 0.2434; H 0.7497 0.1602 0.2935; H 0.5989 0.1223 0.3892; H 0.4982 0.1039 0.2284; H 0.5870 0.8010 0.0152; H 0.3708 0.8285 0.0152; H 0.3710 0.6162 0.9984; H 0.8726 0.8423 0.5197; H 0.6677 0.6660 0.5310; H 0.6796 0.8817 0.5523; H 0.6864 0.4635 0.2314; H 0.4295 0.3789 0.1672; H 0.5371 0.4022 0.3277; H 0.1615 0.5586 0.4874; H 0.0828 0.3189 0.2941; H 0.0989 0.8325 0.4011; H 0.9739 0.4428 0.0889"}, "gas": {"Rh(C8H12)(C7H7O)": {"search": "The learned potential OrbMol-v2 relaxed 24 shaken starts, with any groups turned, and no other isomer tried. DFT relaxed the shape that it has in the crystal's start, and the potential's lowest. They ended within 0.3 kJ/mol. One ring was then turned halfway to its next atom and it was relaxed again, which gained under 0.3 kJ/mol, if anything.", "ligand_atoms_at_bonding_distance": "Rh has 9 C", "dipole_D": 4.41, "structure_Å": "Rh -0.060 -0.415 0.108; O 2.596 2.365 -0.129; C 2.224 1.529 -0.961; C 2.027 1.911 -2.416; C -2.013 1.395 -1.720; C -0.912 2.319 1.528; C -2.921 -1.819 -0.506; C -1.863 -0.885 2.752; C 1.300 -2.092 -0.611; C 1.667 -1.753 0.731; C 1.478 -0.939 -1.427; C 2.074 -0.390 0.755; C 1.968 0.132 -0.586; C -1.781 0.653 -0.452; C -1.345 1.043 0.900; C -2.159 -0.671 0.051; C -1.725 -0.282 1.400; H 2.802 1.430 -3.037; H 2.109 2.999 -2.520; H 1.051 1.569 -2.793; H -3.012 1.869 -1.726; H -1.958 0.723 -2.591; H -1.267 2.194 -1.854; H -1.780 2.962 1.763; H -0.240 2.884 0.865; H -0.369 2.129 2.467; H -4.010 -1.665 -0.393; H -2.661 -2.757 0.008; H -2.712 -1.951 -1.579; H -2.846 -0.643 3.194; H -1.087 -0.508 3.435; H -1.776 -1.982 2.709; H 0.948 -3.064 -0.949; H 1.639 -2.427 1.585; H 1.302 -0.885 -2.499; H 2.425 0.179 1.611"}}}, "run_times": ["r²SCAN single point on a molecule, to choose its spin, in VASP (36 atoms): 68 s on 16 vCPUs (AMD EPYC).", "rev-vdW-DF2 relaxation of a crystal and its cell in VASP (72 atoms): 900 s on 16 vCPUs (AMD EPYC).", "single points on a crystal, up to r²SCAN+rVV10, in VASP (72 atoms): 322 s on 16 vCPUs (AMD EPYC).", "single points on a crystal, up to PBE0, in VASP (72 atoms): 2,562 s on 16 vCPUs (AMD EPYC).", "rev-vdW-DF2 single point on a molecule in its crystal's shape, in VASP (36 atoms): 119 s on 16 vCPUs (AMD EPYC).", "a search of a molecule's shapes, with the learned potential OrbMol-v2 (36 atoms): 88 s on 8 vCPUs (Intel Xeon).", "rev-vdW-DF2 relaxation of a molecule in VASP, 3 runs (36 atoms): 917 to 1,961 s each on 16 vCPUs (AMD EPYC, Intel Xeon).", "single points on a molecule, up to r²SCAN+rVV10, in VASP (36 atoms): 326 s on 16 vCPUs (Intel Xeon).", "single points on a molecule, up to PBE0, in VASP (36 atoms): 139 s on 16 vCPUs (AMD EPYC)."]}